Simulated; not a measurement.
{"material": "amorphous Al₀.₈Sc₀.₂O₁.₅ on InP", "family": "amorphous insulators on silicon, germanium and other cubic channels", "design": {"channel": "InP", "host": "Al", "guest": "Sc", "share": 0.2, "nitrogen": 0}, "what": "one cell of amorphous Al₀.₈Sc₀.₂O₁.₅", "formula": "Al40Sc10O75", "method": "Quenched from the melt with the learned potential PET-MAD, which also gave the vibrations, and relaxed with its cell in r²SCAN (our DFT code). The gap with vibrations is from one snapshot, so its difference from the gap at rest is noisy. A gap is at Γ. It passes over one filled level for every 20 anions, and up to as many empty ones that are spread over fewer than ten atoms. Our DFT code is version 0.2.0, and VASP is version 6.6.1, in our patched build r10. PET-MAD gives forces in two ways, as the gradient of its energy and by a quicker direct prediction, which needn't agree with it. This cell was quenched with the gradient, and the glasses in the method's own check against measurements with the direct forces. The optical permittivity is from r²SCAN in VASP.", "check_against_measurements": {"summary": "This method failed its check, against internal photoemission from one group on 12 channels and photoemission from seven groups on silicon. Between channels, a change in the insulator's conduction edge over the channel's valence edge was 0.68 eV off (root mean square), where 0.5 was allowed and predicting no change gives 0.70. A change of insulator was 0.69 eV off for electrons, against 0.64, and 0.87 for holes, against 0.92. Without silica, both were about twice as far off as predicting no change. Against internal photoemission, the conduction edges of insulators other than silica lay 0.5 eV too low on silicon, on average, and 0.5 eV too high on germanium. Barriers for holes were 0.7 eV too high on average, and Al₂O₃'s and HfO₂'s on silicon 0.9 to 2.3 eV too high. Nine of the alloy channels weren't compared, SiGe among them. The channel's gap, which the barrier for electrons subtracts, is unchecked, as are the density, the permittivity and the bonds.", "properties": {}}, "caveats": ["By our own rule, a cell is partly crystallised if its cations' strongest Bragg peak is over half a perfect crystal's. Glassy ones have 0.15 to 0.4 of it, and some lie between.", "The hybrid's gaps of these glasses can miss those of real films by about 2 eV either way. Silica's is 9.9 eV against a measured 8.9 (Afanas'ev and Stesmans, 2000)."], "quench_ps": 14.1, "partly_crystallised": false, "density_g_cm3": 3.173, "optical_permittivity_zz": 2.999, "gap_ev": {"r2scan": 4.435, "hse06": 5.501, "dielectric_dependent_pbe0": 7.074, "dielectric_dependent_pbe0_with_vibrations": 6.792}, "cations": {"Al": {"anions_around": 4.525, "median_bond_angstrom": 1.809}, "Sc": {"anions_around": 6.2, "median_bond_angstrom": 2.125}}, "largest_force_left_ev_angstrom": 0.046, "structure_from_learned_potential": {"lattice_angstrom": [[11.27, 0.0, 0.0], [0.0, 11.27, 0.0], [0.0, 0.0, 11.27]], "sites_fractional": [["Al", 0.5808, 0.8924, 0.3083], ["O", 0.8472, 0.4315, 0.1194], ["O", 0.6766, 0.5868, 0.6376], ["O", 0.1316, 0.6919, 0.1255], ["Al", 0.5964, 0.523, 0.9509], ["O", 0.7076, 0.8105, 0.2897], ["O", 0.0845, 0.921, 0.7315], ["Al", 0.5552, 0.4891, 0.6076], ["O", 0.9384, 0.247, 0.5818], ["Sc", 0.8234, 0.1163, 0.5985], ["Al", 0.9807, 0.7531, 0.4979], ["O", 0.8536, 0.7449, 0.5964], ["O", 0.4376, 0.1904, 0.5578], ["Al", 0.5567, 0.3518, 0.3571], ["O", 0.2302, 0.2882, 0.372], ["Al", 0.63, 0.7226, 0.1675], ["O", 0.4721, 0.2065, 0.8293], ["O", 0.2873, 0.5383, 0.4319], ["O", 0.242, 0.5596, 0.9201], ["O", 0.7164, 0.8231, 0.0693], ["O", 0.9652, 0.4136, 0.8672], ["Al", 0.1527, 0.3392, 0.0388], ["O", 0.9444, 0.8383, 0.3738], ["Sc", 0.4454, 0.5963, 0.3401], ["O", 0.6009, 0.3582, 0.6865], ["Al", 0.103, 0.9822, 0.8939], ["O", 0.0343, 0.1288, 0.8476], ["O", 0.8645, 0.9806, 0.2222], ["Al", 0.5303, 0.2138, 0.6824], ["O", 0.8948, 0.6293, 0.9833], ["Al", 0.9824, 0.3793, 0.1906], ["Al", 0.5126, 0.0759, 0.9406], ["O", 0.6848, 0.385, 0.269], ["Al", 0.3967, 0.4544, 0.1261], ["Al", 0.8592, 0.8015, 0.2451], ["O", 0.5713, 0.8163, 0.6671], ["Al", 0.3799, 0.8564, 0.1084], ["Al", 0.3219, 0.6041, 0.5675], ["O", 0.912, 0.912, 0.9146], ["O", 0.4826, 0.9683, 0.8312], ["Al", 0.4612, 0.8491, 0.5589], ["Al", 0.9863, 0.1024, 0.1424], ["Al", 0.9889, 0.6263, 0.1179], ["O", 0.2464, 0.0552, 0.8394], ["O", 0.2415, 0.8915, 0.1891], ["Al", 0.108, 0.8509, 0.088], ["O", 0.1151, 0.8131, 0.5534], ["Al", 0.1683, 0.1959, 0.7886], ["O", 0.2431, 0.2828, 0.9163], ["Al", 0.781, 0.3405, 0.3843], ["O", 0.2138, 0.615, 0.6787], ["O", 0.4913, 0.801, 0.2132], ["O", 0.6012, 0.0325, 0.2379], ["O", 0.6321, 0.0989, 0.6426], ["Sc", 0.9112, 0.8312, 0.7472], ["O", 0.5244, 0.4682, 0.4601], ["Al", 0.4004, 0.2867, 0.9468], ["O", 0.4387, 0.4097, 0.2666], ["Al", 0.866, 0.475, 0.9678], ["O", 0.3031, 0.7986, 0.7548], ["O", 0.3682, 0.7455, 0.9993], ["O", 0.4869, 0.2083, 0.3141], ["Al", 0.9159, 0.9988, 0.373], ["O", 0.75, 0.7766, 0.8264], ["Al", 0.1842, 0.4353, 0.3918], ["O", 0.7744, 0.055, 0.4356], ["Al", 0.116, 0.9753, 0.5792], ["Al", 0.2049, 0.0198, 0.2799], ["O", 0.4083, 0.7175, 0.4948], ["O", 0.0823, 0.3914, 0.5001], ["O", 0.2253, 0.0235, 0.4393], ["O", 0.4263, 0.5468, 0.671], ["O", 0.6104, 0.6067, 0.2794], ["O", 0.0517, 0.0772, 0.2942], ["O", 0.9512, 0.798, 0.1138], ["O", 0.0638, 0.4705, 0.0724], ["O", 0.3642, 0.9627, 0.6198], ["O", 0.9827, 0.6012, 0.5017], ["O", 0.4536, 0.9862, 0.0653], ["O", 0.8607, 0.6327, 0.228], ["O", 0.4824, 0.1976, 0.0501], ["Sc", 0.733, 0.0066, 0.1065], ["Al", 0.338, 0.2685, 0.2663], ["O", 0.6713, 0.0494, 0.9275], ["Sc", 0.0726, 0.2132, 0.4699], ["Al", 0.9577, 0.3302, 0.7193], ["Al", 0.7362, 0.5225, 0.2058], ["O", 0.5497, 0.6294, 0.8494], ["O", 0.0805, 0.0099, 0.0617], ["O", 0.8239, 0.9936, 0.7225], ["Sc", 0.6507, 0.9535, 0.7637], ["Sc", 0.1041, 0.5222, 0.8026], ["O", 0.1825, 0.1316, 0.6245], ["O", 0.9859, 0.0346, 0.5148], ["O", 0.924, 0.3102, 0.3317], ["O", 0.5229, 0.9357, 0.4431], ["O", 0.666, 0.2699, 0.4581], ["O", 0.3485, 0.5909, 0.1683], ["O", 0.8578, 0.4558, 0.6782], ["O", 0.2875, 0.3427, 0.1256], ["O", 0.8538, 0.1306, 0.0568], ["Al", 0.3403, 0.9479, 0.7783], ["Al", 0.8321, 0.5799, 0.5788], ["O", 0.0265, 0.6888, 0.7738], ["O", 0.7216, 0.447, 0.8955], ["Sc", 0.5988, 0.1071, 0.4446], ["O", 0.8184, 0.2439, 0.7702], ["Al", 0.3177, 0.0946, 0.5472], ["O", 0.6561, 0.5887, 0.0757], ["Al", 0.2569, 0.6471, 0.0519], ["Al", 0.8413, 0.7825, 0.9798], ["Al", 0.9702, 0.469, 0.423], ["Al", 0.7414, 0.3803, 0.7553], ["O", 0.3142, 0.1165, 0.2218], ["O", 0.1569, 0.842, 0.9411], ["O", 0.0641, 0.481, 0.294], ["O", 0.1159, 0.3392, 0.7326], ["O", 0.4674, 0.4322, 0.9859], ["Al", 0.4681, 0.1031, 0.1782], ["O", 0.8139, 0.4778, 0.4502], ["Sc", 0.8616, 0.0973, 0.8823], ["O", 0.0523, 0.252, 0.1245], ["Al", 0.151, 0.7648, 0.7107], ["Al", 0.6425, 0.6986, 0.7427], ["Sc", 0.3676, 0.6493, 0.8241]]}, "structure_after_r2scan": {"lattice_angstrom": [[11.176, -0.072, 0.099], [-0.072, 11.281, 0.011], [0.099, 0.011, 11.329]], "sites_fractional": [["Al", 0.5787, 0.8903, 0.3102], ["O", 0.8481, 0.4338, 0.1193], ["O", 0.6788, 0.5852, 0.6402], ["O", 0.132, 0.6942, 0.122], ["Al", 0.5964, 0.5245, 0.9515], ["O", 0.7071, 0.8123, 0.2855], ["O", 0.0868, 0.9215, 0.7292], ["Al", 0.5554, 0.4888, 0.6081], ["O", 0.9387, 0.245, 0.586], ["Sc", 0.8216, 0.1148, 0.5977], ["Al", 0.9815, 0.7534, 0.4935], ["O", 0.8546, 0.7439, 0.5949], ["O", 0.4381, 0.1916, 0.5597], ["Al", 0.5531, 0.3518, 0.3606], ["O", 0.2292, 0.2866, 0.3732], ["Al", 0.6299, 0.7224, 0.1665], ["O", 0.474, 0.2057, 0.8315], ["O", 0.2881, 0.5369, 0.4339], ["O", 0.2424, 0.5611, 0.9179], ["O", 0.7173, 0.8216, 0.0661], ["O", 0.9655, 0.4122, 0.869], ["Al", 0.1543, 0.3381, 0.0393], ["O", 0.945, 0.839, 0.371], ["Sc", 0.444, 0.5976, 0.3414], ["O", 0.6011, 0.3587, 0.6865], ["Al", 0.0973, 0.9833, 0.8928], ["O", 0.0321, 0.1308, 0.8459], ["O", 0.8653, 0.9818, 0.2212], ["Al", 0.5305, 0.2135, 0.6833], ["O", 0.8965, 0.6289, 0.9823], ["Al", 0.9834, 0.3808, 0.1902], ["Al", 0.5112, 0.0756, 0.9418], ["O", 0.6824, 0.3866, 0.2706], ["Al", 0.3991, 0.4521, 0.1287], ["Al", 0.8608, 0.803, 0.243], ["O", 0.5703, 0.8148, 0.67], ["Al", 0.3799, 0.8548, 0.1096], ["Al", 0.3227, 0.6015, 0.5686], ["O", 0.9182, 0.9128, 0.9103], ["O", 0.4781, 0.9676, 0.8346], ["Al", 0.4597, 0.8483, 0.5633], ["Al", 0.9847, 0.1006, 0.1427], ["Al", 0.9886, 0.6277, 0.115], ["O", 0.2444, 0.0597, 0.8372], ["O", 0.2399, 0.8918, 0.1895], ["Al", 0.1107, 0.8536, 0.0846], ["O", 0.1145, 0.8135, 0.5515], ["Al", 0.1692, 0.1978, 0.7886], ["O", 0.2434, 0.284, 0.916], ["Al", 0.778, 0.3427, 0.3839], ["O", 0.21, 0.6136, 0.6758], ["O", 0.4892, 0.7996, 0.2149], ["O", 0.6, 0.0314, 0.2412], ["O", 0.6309, 0.0977, 0.6433], ["Sc", 0.9123, 0.8334, 0.7427], ["O", 0.523, 0.4687, 0.462], ["Al", 0.4009, 0.2856, 0.9491], ["O", 0.4362, 0.4088, 0.2696], ["Al", 0.8647, 0.4751, 0.9675], ["O", 0.3035, 0.7971, 0.7513], ["O", 0.3688, 0.7449, 0.0008], ["O", 0.4865, 0.2078, 0.3149], ["Al", 0.917, 0.9995, 0.372], ["O", 0.7527, 0.7762, 0.826], ["Al", 0.1853, 0.4342, 0.3912], ["O", 0.775, 0.057, 0.4338], ["Al", 0.1161, 0.9751, 0.5773], ["Al", 0.2042, 0.0186, 0.2819], ["O", 0.4085, 0.7174, 0.4961], ["O", 0.0803, 0.3926, 0.4998], ["O", 0.2274, 0.0218, 0.4399], ["O", 0.4266, 0.5484, 0.6723], ["O", 0.61, 0.608, 0.2797], ["O", 0.0523, 0.0762, 0.294], ["O", 0.9517, 0.8, 0.1102], ["O", 0.0686, 0.4706, 0.0721], ["O", 0.3637, 0.964, 0.6222], ["O", 0.9839, 0.6022, 0.496], ["O", 0.4569, 0.9846, 0.0683], ["O", 0.8611, 0.634, 0.227], ["O", 0.4829, 0.1967, 0.051], ["Sc", 0.731, 0.0034, 0.1059], ["Al", 0.3378, 0.2664, 0.2663], ["O", 0.6706, 0.0473, 0.928], ["Sc", 0.0753, 0.2145, 0.4759], ["Al", 0.9588, 0.329, 0.7219], ["Al", 0.735, 0.5232, 0.2061], ["O", 0.5512, 0.6304, 0.8511], ["O", 0.0799, 0.0112, 0.06], ["O", 0.8223, 0.9941, 0.7232], ["Sc", 0.6473, 0.9535, 0.7646], ["Sc", 0.1027, 0.524, 0.8028], ["O", 0.1812, 0.1329, 0.6225], ["O", 0.9853, 0.0324, 0.5142], ["O", 0.9217, 0.3142, 0.331], ["O", 0.5241, 0.9336, 0.4463], ["O", 0.6626, 0.2702, 0.4587], ["O", 0.3478, 0.5876, 0.1682], ["O", 0.8626, 0.4565, 0.6788], ["O", 0.2893, 0.3387, 0.1254], ["O", 0.8528, 0.1273, 0.056], ["Al", 0.335, 0.9476, 0.7811], ["Al", 0.835, 0.579, 0.5789], ["O", 0.025, 0.6899, 0.7738], ["O", 0.7215, 0.4492, 0.8949], ["Sc", 0.5985, 0.1063, 0.443], ["O", 0.8153, 0.2458, 0.7727], ["Al", 0.3185, 0.0939, 0.5482], ["O", 0.6544, 0.5876, 0.077], ["Al", 0.2579, 0.6424, 0.0526], ["Al", 0.8451, 0.7831, 0.9765], ["Al", 0.9701, 0.4682, 0.4209], ["Al", 0.7412, 0.3827, 0.7552], ["O", 0.3142, 0.1151, 0.2222], ["O", 0.1618, 0.8484, 0.9383], ["O", 0.0681, 0.4794, 0.293], ["O", 0.118, 0.3392, 0.7313], ["O", 0.4686, 0.4311, 0.9875], ["Al", 0.4693, 0.1022, 0.1792], ["O", 0.8127, 0.4772, 0.4526], ["Sc", 0.8584, 0.0998, 0.881], ["O", 0.0498, 0.2519, 0.1245], ["Al", 0.1509, 0.7639, 0.7064], ["Al", 0.6452, 0.6985, 0.7426], ["Sc", 0.3699, 0.6521, 0.8247]]}, "run_times": ["r²SCAN and HSE06 on the channel's crystal in our DFT code (8 atoms): 28 s on 16 vCPUs (AMD EPYC).", "melt and quench of the insulator on the channel with PET-MAD, 10 runs (265 atoms): 677 to 1,438 s each on 16 vCPUs (AMD EPYC, Intel Xeon).", "r²SCAN relaxation of the stack in our DFT code, 10 runs (265 atoms): 158 to 316 s each on 16 vCPUs (AMD EPYC).", "melt, quench and vibrations of the glass with PET-MAD, on its energy's gradient, 6 runs (125 atoms): 2,497 to 2,616 s each on 4 vCPUs (Intel Xeon).", "r²SCAN relaxation of the glass in our DFT code, 6 runs (125 atoms): 159 to 371 s each on 16 vCPUs (Intel Xeon).", "levels of the glass in our DFT code, once with HSE06 and twice with dielectric-dependent PBE0, 6 runs (125 atoms): 276 to 1,041 s each on 16 vCPUs (Intel Xeon)."]}